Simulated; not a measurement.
{"formula": "C", "crystal": "diamond", "space_group": "Fd-3m", "property": "how much a point defect lowers the lattice thermal conductivity", "of": {"defect": "V on C's site", "site": "8a (0.125, 0.125, 0.125)", "charge": -1, "unpaired_electrons": 2, "guest's_distance_from_that_site_in_r²SCAN_Å": 0.0, "masses_amu": {"V": 50.9, "C": 12.0}, "1e20_per_cm3_as_percent_of_the_atoms": 0.056}, "series": ["Defects on C's site in diamond, at a charge of −1, as scatterers of heat", "V on C's site in diamond, at each charge, as a scatterer of heat", "V on C's site in different crystals, at a charge of −1, as a scatterer of heat"], "method": {"programs": "VASP 6.6.1 for the forces, phono3py 4.13 for three-phonon scattering and the Boltzmann equation, FourPhonon 1.3 for four-phonon scattering, and our own scripts for the sum over the three lowest branches, isotope scattering (by Tamura's formula), relaxations, force constants and T-matrix", "steps": ["The defect's spin and starting structure were taken from a separate search of ours in VASP, among several structures. By that search's energies in r²SCAN, set against HSE06's band edges, this is its stable charge for Fermi levels from 3.09 to 5.3 eV above the valence-band top, in a gap of 5.3 eV.", "It was relaxed in r²SCAN in supercells of 64 and 216 sites, and from r²SCAN's structure in HSE06 and in PBEsol in 64, each at that method's own lattice constants, in a uniform background charge, with its spin held. Since one k-point can distort a defect in the small supercell, r²SCAN relaxed it there with 4 symmetric ones, and the force that one alone then leaves was taken out of the other two methods' relaxations. Its distances and stretching constants are given for the large supercell in r²SCAN, and for the small one in the other two. ", "In each of those, force constants were calculated for the guest and its first neighbours, and for any far-moved or spin-bearing atoms and their neighbours, by moves of ±0.02 Å, with symmetry used for equivalent atoms. In r²SCAN's small supercell that was done for the nearest 17 atoms, out to about the second neighbours, and every method takes the outer ones' part from there. HSE06 and PBEsol take the change from the small supercell to the large one from r²SCAN. Further out, to about 7 Å, the change in the force constants comes from the defect's strain and the pure crystal's third-order constants.", "Each phonon's rate of scattering is the T-matrix's, which holds to all orders for one defect in an endless crystal (after Mingo and others, 2010). It's averaged over the defect's orientations, multiplied by the concentration, and added to the phonon's other rates. A rate that is given for a frequency is a weighted mean over the phonons within about 12% of it, each scaled to it as the fourth power (or within about 20% and as the square, for the pure crystal's). So near a sharp resonance it can be far from the rate at that very frequency. Mass and bonds interfere, so their separate parts don't add up to the whole. A resonance here is a frequency at which one scattering channel's phase shift rises through an odd multiple of π/2, where that channel scatters as strongly as it can. It may be sharp or very broad, and is counted only if the shift goes on by at least 0.1π before it falls back. The shifts are found with the crystal's spectrum smoothed over about 0.2% of its highest frequency, so a resonance that needs a sharper feature of that spectrum, such as a flat band's edge, isn't counted. In 200 tests on coarser grids of frequencies and wavevectors, 96% gave the same result within 3%. In the others the lowest resonance moved by up to 60%, or was found on only one grid.", "The pure crystal was relaxed in each method, at 0 K and with no thermal expansion. HSE06's was relaxed in r²SCAN with the hybrid's change in the forces and stress added, as found in a supercell of 64 atoms.", "Its harmonic force constants come from moving each atom by ±0.02 Å, in r²SCAN in a supercell of 216 atoms. HSE06's and PBEsol's are those, plus the method's own difference from r²SCAN in 64 atoms. Each supercell has one k-point, away from Γ, and a cutoff of 420 eV.", "Its third- and fourth-order constants were fitted to the forces in small, randomly shaken supercells, in r²SCAN and in PBEsol. HSE06 has no fit of its own. It takes r²SCAN's, with the third order multiplied by 1.06, the ratio of the two methods' cubic forces in one shaken supercell.", "The conductivity is the lattice's alone, with three-phonon, four-phonon and natural isotope scattering, and is a mean over directions unless one is named. Relaxation times were summed over a mesh of 29,791 wavevectors, except in the three lowest branches, which our own script summed over 6,000 distinct ones that crowd towards Γ. There the three- and four-phonon rates are interpolated, with the three-phonon ones near Γ calculated on meshes two and four times as fine. For longer waves than were calculated, both are taken to fall as the square of the frequency. What the full solution of the Boltzmann equation adds to the relaxation times' result was taken from a mesh of 9,261 wavevectors, and the tunnelling between branches was added."], "known_error": "This method missed our pass mark against measurements at 300 K. For 11 impurities that give few free carriers, r²SCAN's added thermal resistivity is typically off by a factor of 1.6, either way, where the mark was 1.5. The worst three are off by 2.5 to 3, and the conductivity itself typically by 22%. Of 21 pairs of their samples that differ clearly, 15 are in the right order. A twelfth impurity gave no result. It's much worse for dopants that give free carriers. For five in Si, 3C-SiC and GaN, the measured added resistivity is typically four times r²SCAN's, and can be far more, probably because the carriers' own scattering is left out. So these values aren't those of a crystal with that many free carriers. The change in the force constants is cut off beyond the nearest atoms, in every method alike. Against r²SCAN's own forces for a frozen sound wave, on ten dopants, that put the bonds' part of the scattering off by about 10% in the middle of the acoustic band, and by a typical factor of 1.5 (2.7 at worst) at the lowest frequencies tested, either way. Against published calculations of 12 defects, r²SCAN's added resistivity is within 40% for nine. For three shallow dopants it's about two to four times smaller than theirs, which we haven't explained."}, "results": {"r²SCAN": {"mean_conductivity_at_300_K_without_free_carriers_W_per_m_K": {"pure": 2250, "1e17 per cm³": 2230, "1e18 per cm³": 2070, "1e19 per cm³": 1400, "1e20 per cm³": 510, "1e21 per cm³": 158}, "defects_per_cm3_that_lower_it_by": {"a tenth": 1.3e+18, "half": 1.9e+19}, "with_1e20_defects_per_cm3": {"fall_at_300_K_percent": 77, "added_thermal_resistivity_at_300_K_m_K_per_kW": 1.5, "conductivity_at_300_K_with_part_of_the_scattering_W_per_m_K": {"the change of mass alone": 650, "the change of the bonds alone": 637}, "other_conductivities_W_per_m_K": {"at 200 K": {"pure": 4770, "with_defects": 850}, "at 400 K": {"pure": 1540, "with_defects": 447}, "at 600 K": {"pure": 964, "with_defects": 392}, "with boundaries that limit free paths to 20 nm, at 300 K": {"pure": 77.9, "with_defects": 60.9}, "with boundaries that limit free paths to 100 nm, at 300 K": {"pure": 314, "with_defects": 158}, "with boundaries that limit free paths to 1000 nm, at 300 K": {"pure": 1220, "with_defects": 290}}, "below_which_half_of_the_heat_is_carried_by_relaxation_times_at_300_K": {"frequency_THz": {"pure": 14}, "free_path_nm": {"pure": 500}}, "mean_scattering_rates_of_phonons_at_300_K_per_ns": {"4 THz": {"by_the_defects": 1.8, "by_their_mass_alone": 0.55, "by_their_bonds_alone": 0.58, "in_the_pure_crystal": 4.3}, "6 THz": {"by_the_defects": 59, "by_their_mass_alone": 3.9, "by_their_bonds_alone": 3.4, "in_the_pure_crystal": 8.7}, "8 THz": {"by_the_defects": 310, "by_their_mass_alone": 22, "by_their_bonds_alone": 15, "in_the_pure_crystal": 13}, "12 THz": {"by_the_defects": 76, "by_their_mass_alone": 350, "by_their_bonds_alone": 350, "in_the_pure_crystal": 19}, "16 THz": {"by_the_defects": 170, "by_their_mass_alone": 99, "by_their_bonds_alone": 180, "in_the_pure_crystal": 21}, "24 THz": {"by_the_defects": 120, "by_their_mass_alone": 73, "by_their_bonds_alone": 110, "in_the_pure_crystal": 40}}}, "lowest_resonance": {"frequency_THz": 7.1}, "the_guest's_neighbours": [{"to": "4 C", "distance_Å": 1.82, "stretching_constant_eV_per_Å2": 28.5}], "C's_neighbours_in_the_pure_crystal": [{"to": "4 C", "distance_Å": 1.54, "stretching_constant_eV_per_Å2": 13.8}], "principal_stiffnesses_against_moving_that_atom_alone_eV_per_Å2": {"V": [38.7, 38.7, 38.7], "C in the pure crystal": [46.2, 46.2, 46.2]}}, "HSE06": {"mean_conductivity_at_300_K_without_free_carriers_W_per_m_K": {"pure": 2510, "1e17 per cm³": 2480, "1e18 per cm³": 2300, "1e19 per cm³": 1550, "1e20 per cm³": 558, "1e21 per cm³": 171}, "defects_per_cm3_that_lower_it_by": {"a tenth": 1.2e+18, "half": 1.8e+19}, "with_1e20_defects_per_cm3": {"fall_at_300_K_percent": 78, "added_thermal_resistivity_at_300_K_m_K_per_kW": 1.4, "conductivity_at_300_K_with_part_of_the_scattering_W_per_m_K": {"the change of mass alone": 724, "the change of the bonds alone": 702}, "other_conductivities_W_per_m_K": {"at 200 K": {"pure": 5440, "with_defects": 924}, "at 400 K": {"pure": 1700, "with_defects": 487}, "at 600 K": {"pure": 1060, "with_defects": 429}, "with boundaries that limit free paths to 20 nm, at 300 K": {"pure": 79.3, "with_defects": 62.3}, "with boundaries that limit free paths to 100 nm, at 300 K": {"pure": 323, "with_defects": 164}, "with boundaries that limit free paths to 1000 nm, at 300 K": {"pure": 1300, "with_defects": 305}}, "below_which_half_of_the_heat_is_carried_by_relaxation_times_at_300_K": {"frequency_THz": {"pure": 14}, "free_path_nm": {"pure": 580}}, "mean_scattering_rates_of_phonons_at_300_K_per_ns": {"4 THz": {"by_the_defects": 1.9, "by_their_mass_alone": 0.51, "by_their_bonds_alone": 0.6, "in_the_pure_crystal": 3.3}, "6 THz": {"by_the_defects": 84, "by_their_mass_alone": 3.6, "by_their_bonds_alone": 3.6, "in_the_pure_crystal": 6.9}, "8 THz": {"by_the_defects": 210, "by_their_mass_alone": 20, "by_their_bonds_alone": 17, "in_the_pure_crystal": 11}, "12 THz": {"by_the_defects": 73, "by_their_mass_alone": 340, "by_their_bonds_alone": 360, "in_the_pure_crystal": 17}, "16 THz": {"by_the_defects": 170, "by_their_mass_alone": 100, "by_their_bonds_alone": 180, "in_the_pure_crystal": 19}, "24 THz": {"by_the_defects": 120, "by_their_mass_alone": 73, "by_their_bonds_alone": 120, "in_the_pure_crystal": 38}}}, "lowest_resonance": {"frequency_THz": 7.0}, "the_guest's_neighbours": [{"to": "4 C", "distance_Å": 1.8, "stretching_constant_eV_per_Å2": 29.9}], "C's_neighbours_in_the_pure_crystal": [{"to": "4 C", "distance_Å": 1.53, "stretching_constant_eV_per_Å2": 15.6}], "principal_stiffnesses_against_moving_that_atom_alone_eV_per_Å2": {"V": [38.7, 38.7, 38.7], "C in the pure crystal": [48.9, 48.9, 48.9]}}, "PBEsol": {"mean_conductivity_at_300_K_without_free_carriers_W_per_m_K": {"pure": 2220, "1e17 per cm³": 2200, "1e18 per cm³": 2040, "1e19 per cm³": 1410, "1e20 per cm³": 511, "1e21 per cm³": 153}, "defects_per_cm3_that_lower_it_by": {"a tenth": 1.3e+18, "half": 2e+19}, "with_1e20_defects_per_cm3": {"fall_at_300_K_percent": 77, "added_thermal_resistivity_at_300_K_m_K_per_kW": 1.5, "conductivity_at_300_K_with_part_of_the_scattering_W_per_m_K": {"the change of mass alone": 658, "the change of the bonds alone": 630}, "other_conductivities_W_per_m_K": {"at 200 K": {"pure": 4770, "with_defects": 833}, "at 400 K": {"pure": 1510, "with_defects": 450}, "at 600 K": {"pure": 934, "with_defects": 393}, "with boundaries that limit free paths to 20 nm, at 300 K": {"pure": 79.5, "with_defects": 62.5}, "with boundaries that limit free paths to 100 nm, at 300 K": {"pure": 319, "with_defects": 162}, "with boundaries that limit free paths to 1000 nm, at 300 K": {"pure": 1210, "with_defects": 298}}, "below_which_half_of_the_heat_is_carried_by_relaxation_times_at_300_K": {"frequency_THz": {"pure": 14}, "free_path_nm": {"pure": 490}}, "mean_scattering_rates_of_phonons_at_300_K_per_ns": {"4 THz": {"by_the_defects": 2.3, "by_their_mass_alone": 0.58, "by_their_bonds_alone": 0.7, "in_the_pure_crystal": 4.1}, "6 THz": {"by_the_defects": 240, "by_their_mass_alone": 4.2, "by_their_bonds_alone": 4.3, "in_the_pure_crystal": 8.2}, "8 THz": {"by_the_defects": 110, "by_their_mass_alone": 25, "by_their_bonds_alone": 22, "in_the_pure_crystal": 13}, "12 THz": {"by_the_defects": 77, "by_their_mass_alone": 330, "by_their_bonds_alone": 270, "in_the_pure_crystal": 19}, "16 THz": {"by_the_defects": 170, "by_their_mass_alone": 89, "by_their_bonds_alone": 180, "in_the_pure_crystal": 22}, "24 THz": {"by_the_defects": 110, "by_their_mass_alone": 75, "by_their_bonds_alone": 100, "in_the_pure_crystal": 42}}}, "lowest_resonance": {"frequency_THz": 6.6}, "the_guest's_neighbours": [{"to": "4 C", "distance_Å": 1.81, "stretching_constant_eV_per_Å2": 28.3}], "C's_neighbours_in_the_pure_crystal": [{"to": "4 C", "distance_Å": 1.54, "stretching_constant_eV_per_Å2": 14.2}], "principal_stiffnesses_against_moving_that_atom_alone_eV_per_Å2": {"V": [36.3, 36.3, 36.3], "C in the pure crystal": [45.1, 45.1, 45.1]}}}, "agreement": "At 300 K, 1e20 of these defects per cm³ lower the mean conductivity by 77% in r²SCAN, 78% in HSE06 and 77% in PBEsol. So the methods agree closely on the added resistivity, whose largest value is 1.09 times the smallest. Beside that of the C that it replaces, the guest's mean stiffness is 16% lower in r²SCAN, 21% lower in HSE06 and 20% lower in PBEsol. In every method the changes of mass and of the bonds scatter about equally. The lowest resonance is at 7.1 THz in r²SCAN, 7.0 THz in HSE06 and 6.6 THz in PBEsol.", "structure": {"host": {"cell_in_Å": {"r²SCAN": {"a": 3.561}, "HSE06": {"a": 3.543}, "PBEsol": {"a": 3.555}}, "sites_in_r²SCAN": [["C", "8a", 0.125, 0.125, 0.125]], "origin_choice": 2, "starting_structure": "a measured one from the Crystallography Open Database"}, "the_guest's_place_in_r²SCAN_as_fractions_of_the_cell": [0.125, 0.125, 0.125], "nearby_atoms_in_r²SCAN_in_Å_from_the_guest_with_x_along_a_and_y_in_the_plane_of_a_and_b": [["V", 0.0, 0.0, 0.0], ["C", 1.05, -1.05, 1.05], ["C", 1.05, 1.05, -1.05], ["C", -1.05, 1.05, 1.05], ["C", -1.05, -1.05, -1.05], ["C", -0.02, 1.82, 1.82], ["C", -0.02, -1.82, -1.82], ["C", -1.82, -1.82, -0.02], ["C", -1.82, 0.02, 1.82], ["C", 1.82, 1.82, -0.02], ["C", 1.82, 0.02, -1.82], ["C", 0.02, 1.82, -1.81], ["C", -1.82, -0.02, -1.82], ["C", -1.82, 1.82, 0.02], ["C", 0.02, -1.81, 1.82], ["C", 1.82, -1.82, 0.02], ["C", 1.82, -0.02, 1.82]]}, "notes": {"on all the methods": ["These values are for this defect alone, spread at random, with no clusters or precipitates. The higher concentrations may be far more than the crystal can dissolve.", "A charged defect comes with free carriers or with other defects that balance its charge, and their own scattering is left out, as is any heat that carriers conduct. For a shallow dopant, the free carriers can scatter more than the dopant does.", "Scattering by the defect's spin, or by its hopping between equivalent distortions, is left out.", "Spin–orbit coupling is left out.", "In r²SCAN, the added resistivity at 1e20 per cm³ changes by 1.1% without the finest mesh of wavevectors, by relaxation times, and by 0.19% if the second neighbours' own force constants come from the strain alone.", "In the small supercell, one k-point leaves a force of up to 0.32 eV/Å in r²SCAN on the structure that was relaxed with several. So the defect feels its periodic images strongly there, and the other methods' differences from r²SCAN are less sure.", "The pure crystal's own force constants and scattering rates were calculated once beforehand, in 65 core-hours, which the runs below leave out.", "VASP prints its BRMIX warning once in a charged cell's first, rough run, since that starts from neutral atoms' density. That one is harmless."]}, "run_times": ["r²SCAN relaxation in VASP, 2 runs (64 to 216 atoms): 341 to 559 s each on 32 vCPUs (AMD EPYC, Intel Xeon).", "r²SCAN relaxation in VASP (64 atoms): 65 s on 16 vCPUs (AMD EPYC).", "r²SCAN force constants in VASP (64 atoms): 457 s on 16 vCPUs (AMD EPYC).", "the change in the force constants, and the supercell's stability, 4 runs: 2 to 3 s each on 4 vCPUs (AMD EPYC, Intel Xeon).", "r²SCAN force constants in VASP, 2 runs (216 atoms): 1,213 to 1,365 s each on 32 vCPUs (AMD EPYC, Intel Xeon).", "the change in the force constants, matched between the supercells, 3 runs: 1 to 2 s each on 4 vCPUs (Intel Xeon).", "the T-matrix, and the Boltzmann equation in phono3py, 3 runs: 276 to 457 s each on 16 vCPUs (AMD EPYC, Intel Xeon).", "the scattering's phase shifts, for any resonances, 3 runs: 100 to 138 s each on 16 vCPUs (AMD EPYC, Intel Xeon).", "HSE06 relaxation in VASP (64 atoms): 329 s on 16 vCPUs (AMD EPYC).", "HSE06 single point, with the orbitals' phases, in VASP (64 atoms): 162 s on 16 vCPUs (Intel Xeon).", "HSE06 force constants in VASP (64 atoms): 1,192 s on 16 vCPUs (AMD EPYC).", "PBEsol relaxation in VASP (64 atoms): 57 s on 16 vCPUs (AMD EPYC).", "PBEsol force constants in VASP (64 atoms): 177 s on 16 vCPUs (AMD EPYC)."]}